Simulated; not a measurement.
{"formula": "NaHg2InS4", "space_group": "I-42m", "property": "spin–orbit splittings at the band edges", "method": {"name": "r²SCAN with spin–orbit coupling", "program": "dft", "known_error": "In our tests on 11 semiconductors with no atom heavier than tellurium, r²SCAN's split-off energies were typically 5% under the measured ones (in Carrier and Wei, arXiv:cond-mat/0403409), while its gaps are usually too narrow, and its spin splittings have had only one test against measurement (Sakano et al., arXiv:1205.3005)."}, "notes": ["The bands, and so the gap, were made self-consistent with spin–orbit coupling, with no atom moved.", "The remaining notes are on the crystal's structure and ground state.", "Without spin–orbit coupling, a narrow gap in r²SCAN+rVV10 of a compound of Sb, Te, Hg or Tl can be too wide as well as too narrow."], "values": {"r²SCAN_gap_without_the_coupling_eV": 1.01, "r²SCAN_gap_with_the_coupling_eV": 1.0, "valence_top_at": "Γ", "conduction_bottom_at": "Γ", "valence_spin_splitting_meV": 0, "valence_spin_splitting_coefficient_α_eV_Å": 0.1, "conduction_spin_splitting_meV": 0, "conduction_spin_splitting_coefficient_α_eV_Å": 0.23}, "structure": {"cell": {"a": 6.113, "c": 11.075}, "sites": [["Na", "2a", 0, 0, 0], ["Hg", "4d", 0, 0.5, 0.25], ["In", "2b", 0, 0, 0.5], ["S", "8i", 0.2351, 0.2351, 0.3744]], "relaxed_in": "r²SCAN+rVV10", "starting_structure": "a calculated one from the Alexandria database"}, "ground_state": {"method": "r²SCAN+rVV10", "program": "dft", "energy_above_hull_meV_per_atom": 71, "magnetic_order": "none"}, "notes_on_the_results": {"notes": ["Without the coupling, the valence edge at Γ has three levels within 146 meV. With it, the second pair of levels there lies 147 meV lower than the first, and the third 150 meV lower. The closest fit to one threefold level has a split-off energy of 4.4 meV. That doesn't count as a value, since unrelated levels can fit so small an energy by chance.", "Without the coupling, the conduction edge isn't a threefold level that lies clear of the other bands, so it gets no split-off energy.", "Spins at the valence edge: the band's two branches lie within 1 meV of each other. Near Γ they part by 2αk, with a linear coefficient α of 0.10 eV Å across [0 0 1] and next to nothing along it. The spins turn the opposite way to k as k goes round the point, in Dresselhaus's pattern. Their component along any one axis makes up at most 50% of their squared length, with each direction of k weighted by its splitting squared. Rashba's pattern makes up 0% of the spins' squared length, with the same weights.", "Spins at the conduction edge: the band's two branches lie within 1 meV of each other. Near Γ they part by 2αk, with a linear coefficient α of 0.23 eV Å across [0 0 1] and next to nothing along it. The spins turn the opposite way to k as k goes round the point, in Dresselhaus's pattern. Their component along any one axis makes up at most 50% of their squared length, with each direction of k weighted by its splitting squared. Rashba's pattern makes up 0% of the spins' squared length, with the same weights."]}, "run_times": {"this_property": ["r²SCAN single point, 2 runs (8 atoms): 8 s (75 k-points) and 21 s (200 k-points) on 4 vCPUs (Intel Xeon).", "r²SCAN single point with band energies, 2 runs (8 atoms, 75 k-points): 11 s (bands at 3 k-points) and 24 s (bands at 49 k-points) on 4 vCPUs (Intel Xeon).", "r²SCAN+SOC single point with band energies (8 atoms, 75 k-points, with a search for the band edges over many further k-points): 25 s on 16 vCPUs (Intel Xeon).", "Together these used 11 vCPU-minutes."]}}